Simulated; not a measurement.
{"formula": "Ba8RhPt2Sb", "space_group": "P2/m", "property": "electric field gradients and quadrupole couplings", "method": {"name": "r²SCAN", "program": "our DFT code", "known_error": "In our tests on 74 crystals, 83 quadrupole couplings of various elements lay typically 10% from the measured ones, and within 25% four times in five, though small ones can be far off."}, "notes": ["The gradients are for atoms at rest. Vzz is the tensor's principal value of largest size. A coupling is the size of eQVzz/h, for the isotope's tabulated quadrupole moment Q (Stone, IAEA, INDC(NDS)-0833, 2021). A site's number counts its element's sites in the structure's order. The gradients are calculated with harder PAW data than usual, which can change the gradients at elements other than Pt by about a tenth.", "Spin–orbit coupling is left out, which can move the gradients at and beside Pt and Sb. In our tests it moved some heavy elements' by next to nothing, and Bi's in Bi₂Se₃ by over half.", "The gradient at Pt is what is left of large parts that cancel. In our repeats of gradients over 0.3 × 10²¹ V/m² that passed our other checks, our DFT code's and VASP's sizes differed by over a quarter at 3 of 36 sites of Pd and 12 of 55 of Pt.", "At Ba1, Ba2, Ba3, Rh and Sb, a coarser mesh of k-points may change the gradient by up to a quarter, or by 0.04 × 10²¹ V/m² where it is small."], "caution": "Some of these results are doubtful; see the notes after them.", "values": {"sites": {"Ba1": {"Vzz_1e21_V_per_m2": 4.78, "asymmetry": 0.62, "isotope": "137Ba", "quadrupole_coupling_size_MHz": 27.3, "highest_NQR_line_MHz": 14.5}, "Ba2": {"Vzz_1e21_V_per_m2": 12.9, "asymmetry": 0.67, "isotope": "137Ba", "quadrupole_coupling_size_MHz": 73.8, "highest_NQR_line_MHz": 39.6}, "Ba3": {"Vzz_1e21_V_per_m2": -7.03, "asymmetry": 0.84, "isotope": "137Ba", "quadrupole_coupling_size_MHz": 40.1, "highest_NQR_line_MHz": 22.3}, "Rh": {"Vzz_1e21_V_per_m2": -3.89, "asymmetry": 0.76}, "Sb": {"Vzz_1e21_V_per_m2": -11.0, "asymmetry": 1.0, "isotope": "121Sb", "quadrupole_coupling_size_MHz": 145, "highest_NQR_line_MHz": 38.4}}}, "structure": {"cell": {"a": 7.588, "b": 9.657, "c": 7.586, "beta": 91.44}, "sites": [["Ba", "2m", 0.2959, 0, 0.701], ["Ba", "2n", 0.3132, 0.5, 0.6843], ["Ba", "4o", 0.2021, 0.2233, 0.1988], ["Rh", "1a", 0, 0, 0], ["Pt", "2l", 0.5, 0.2467, 0.5], ["Sb", "1b", 0, 0.5, 0]], "relaxed_in": "r²SCAN", "starting_structure": "a calculated one from the Alexandria database"}, "ground_state": {"method": "r²SCAN", "program": "our DFT code", "energy_above_hull_meV_per_atom": 97, "magnetic_order": "none"}, "notes_on_the_results": {"notes": ["By Löwdin's projections, Pt's d orbitals hold 9.23 electrons, and dxy + dx²−y² − (dxz + dyz)/2 − dz² is −0.02, with z along the axis of Vzz. These counts move charge from anions to cations, so they compare only between sites with like neighbours, and to about 0.03 electron. A positive imbalance makes Vzz more positive, but uneven p orbitals, which aren't counted, often outweigh it.", "Where the asymmetry is near 1, Vzz's sign and axis say little.", "The remaining notes are on the crystal's structure and ground state.", "The crystal's structure is within 0.1 Å of space group Cmmm."]}, "run_times": {"this_property": ["Our DFT code, r²SCAN single point with electric field gradients, 2 runs (12 atoms, 800 eV cutoff): 86 s (168 k-points) and 88 s (360 k-points) on 16 vCPUs.", "Our DFT code, r²SCAN single point (12 atoms, 168 k-points): 31 s on 16 vCPUs (Intel Xeon).", "Together these used 55 vCPU-minutes."]}}